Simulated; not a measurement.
{"formula": "TlPt2Se3", "space_group": "P-3m1", "property": "point defect", "of": {"defect": "P on Se's site"}, "method": {"name": "r²SCAN supercell at one k-point, searched from several starting structures in PBEsol, corrected for its size, and set against HSE06's band edges", "program": "VASP 6.6.1, with our DFT code for the band edges and the permittivity, and pydefect 0.10.1 for the correction", "known_error": "Twenty-four acceptors' levels were 0.26 eV from measured ones on average, and mostly too deep; formation energies were 0.5 eV off for Schottky and Frenkel pairs, nearly all in halides, and a like calculation of neutral oxygen vacancies was 0.8 eV off."}, "notes": ["Charges from +1 to −1 were calculated, in a supercell of 48 atoms whose images lie 9.6 Å apart. There, at one mean-value k-point, away from Γ, VASP relaxed nine defect structures with PBEsol, and then, with r²SCAN, the best at each charge that the defect held. A relaxation stops, often at its first step in the second functional, once it is predicted to gain under 4 meV more in the first or 8 meV in the second, and that gain is counted. One that runs out of steps may have up to 50 meV left. The size correction (after Kumagai and Oba) uses a static permittivity of 18 to 20 by axis."], "caution": "Some of these results are doubtful; see the notes after them.", "structure": {"cell": {"a": 7.465, "c": 6.019}, "sites": [["Tl", "2d", "1/3", "2/3", 0.3448], ["Pt", "1a", 0, 0, 0], ["Pt", "3e", 0.5, 0, 0], ["Se", "6i", 0.1695, 0.8305, 0.7916]], "relaxed_in": "r²SCAN", "starting_structure": "a calculated one from the Materials Project"}, "values": {"host_band_gap_eV": 0.99, "stable_charges": [1, 0, -1], "transition_levels": [{"charges": "+1/0", "above_valence_band_eV": 0.06, "below_conduction_band_eV": 0.93}, {"charges": "0/-1", "above_valence_band_eV": 0.39, "below_conduction_band_eV": 0.6}], "formation_energy_with_fermi_level_at_valence_band_top_eV": {"+1": 0.92, "0": 0.98, "-1": 1.37}, "formation_energy_with_fermi_level_in_mid_gap_eV": 0.87, "growth_for_these_energies": {"favours_the_defect": "most", "chemical_potentials_from_elements_at_0_K_eV": {"P": -1.1, "Se": -0.84}, "in_equilibrium_with": ["solid Tl₂Se (structure by analogy)", "solid Pt₅P₂ from the Materials Project", "solid PtP₂ from the Materials Project"]}, "unpaired_electrons": {"+1": 0, "0": 1, "-1": 0}, "capture_of_a_carrier": {"charge_before": 0, "captures": "electron", "zero_phonon_line_eV": 0.6, "relaxation_energy_eV": 0.17, "mean_phonon_energy_meV": 29, "huang_rhys_factor": 5.9, "classical_barrier_to_nonradiative_capture_eV": 0.27, "emission_peak_if_radiative_eV": 0.43, "emission_width_at_300_K_eV": 0.23}}, "ground_state": {"method": "r²SCAN", "program": "our DFT code", "energy_above_hull_meV_per_atom": 0, "magnetic_order": "none"}, "notes_on_the_results": {"notes": ["Aligned by the mean electrostatic potential, HSE06's valence-band top lies 0.12 eV below r²SCAN's, and its conduction-band bottom 0.18 eV above r²SCAN's, whose gap is 0.69 eV with the supercell's settings. These values leave out spin–orbit coupling, which narrows the ground state's gap by 0.03 eV. Unless it is said below, a deep level stays put while those edges move, so its depth changes by that edge's shift.", "At a charge of −1, it has 3 Pt at 2.35 to 2.42 Å, where Se had 3 Pt at 2.48 to 2.53 Å. At a charge of 0, with one unpaired electron and 51% of the atoms' spin on one P and two Pt, it has 3 Pt at 2.30 to 2.36 Å, where Se had 3 Pt at 2.48 to 2.53 Å, and lies 0.3 Å off the site. At a charge of +1, it has 3 Pt at 2.25 to 2.31 Å, where Se had 3 Pt at 2.48 to 2.53 Å, and lies 0.5 Å off the site.", "At a charge of 0 the defect can capture an electron from the conduction-band bottom, which frees 0.60 eV. The atoms then move, by 2.8 amu^½ Å in mass-weighted distance, and give 0.17 eV to phonons, so the emission peaks at 0.43 eV. By the forces that set off that motion, the phonons' mean energy is 29 meV, and so the Huang–Rhys factor is 5.9. That makes the band 0.16 eV wide at half its height in the cold, and 0.23 eV at 300 K. The two states' parabolas cross 0.27 eV up, which is the classical barrier to capture without light. Any error in HSE06's gap passes into these energies. Stiff modes rule the phonons' mean energy, so the Huang–Rhys factor is a lower bound. In our tests in GaN, this method's emission peaks were 0.15 to 0.9 eV too low.", "The level (+1/0) lies inside r²SCAN's own valence band, and would leave the gap if it moved with that edge to HSE06's. The level (+1/0) lies so near the valence-band top that the charge +1 may not be stable. Only the nearest neighbours are listed, so longer bonds may be left out.", "The remaining notes are on the crystal's structure and ground state.", "Without spin–orbit coupling, a narrow gap in r²SCAN of a compound of Sb, Te, Hg or Tl can be too wide as well as too narrow."]}, "run_times": {"this_property": ["Our DFT code, r²SCAN single point, 2 runs (12 atoms): 5 s (36 k-points) and 16 s (150 k-points) on 4 vCPUs.", "Our DFT code, HSE06 single point with band energies (12 atoms, 80 k-points, bands at 7 k-points): 3.2 min on 16 vCPUs (AMD EPYC).", "Our DFT code, HSE06 single point (12 atoms, 80 k-points): 78 s on 16 vCPUs (AMD EPYC).", "Our DFT code, r²SCAN single point with band energies (12 atoms, 80 k-points, bands at 4 k-points): 11 s on 4 vCPUs (AMD EPYC).", "Our DFT code, r²SCAN DFPT Γ-point phonons, permittivity and Born charges with their ground state (12 atoms, 5×5×5 k-mesh, 175-point k-mesh for the density and further k-points of its own for the field's response): 99 s on 16 vCPUs (AMD EPYC).", "pydefect, finite-size charge corrections, 10 runs: 2 to 3 s each on 4 vCPUs (Intel Xeon), summing to 24 s.", "Its runs, timed or not, include those on the perfect crystal, and any on an element, but not those behind its hull of competing phases."]}}